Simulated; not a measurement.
{"property": "binding of a point defect to a dislocation", "host": "Ge", "host_structure": "diamond-cubic", "dislocation": "30° Shockley partial", "burgers_vector": "1/6⟨112⟩, 2.32 Å long", "line": "⟨110⟩", "glide_plane": "{111}", "form": "glide set, with its core atoms paired along the line", "defect": "Fe in place of Ge", "series": ["Substitutes for Ge, and its vacancy, at the 30° Shockley partial in Ge, by defect", "Fe in place of Ge at the dislocations of Ge, by dislocation", "Substitutional Fe at the 30° Shockley partial in diamond-cubic elements, by host"], "definition": "The defect's energy in the perfect crystal less that at its best place found at the core, each over the same cell without it, so that a positive value means attraction. The defect is defined by the atoms added and removed, and may take any shape. The main value has the Fermi level at the middle of each method's own gap, and on each side the charge that HSE06 makes stable there, among those found. The cores' own bands keep their filling.", "cell": "A periodic cell of 576 atoms, 16.1 Å long along the line, has two straight dislocations of opposite sign, joined by a ribbon of intrinsic stacking fault. Each lies 19 Å from the nearest other, and the cell was strained to cancel its mean stress, except along the line. One dislocation takes the defect.", "method": "Plane-wave PAW DFT in our DFT code, at 0 K, with no vibrations or spin–orbit coupling. Every run has a cutoff of 330 eV (the middle of its fade, and below the program's default for many elements), with our DFT code's larger frozen core for Ge, and Gaussian smearing of 0.01 eV. r²SCAN relaxed the structures, at its own lattice. The values in HSE06 and a dielectric-dependent r²SCAN hybrid (5.6% exact exchange, which is 1/ε∞ in r²SCAN) are single points on those. Each supercell's energy follows our DFT code's search for lower electronic states, magnetic ones included. The reference is a perfect supercell of 576 atoms with the same length along the line. Forces are under 0.02 eV/Å, at the k-point (¼, ¼, ¼). Charged cells have Kumagai and Oba's correction, with r²SCAN's static permittivity (a mean of 17.7), and the two cells are aligned by the potential at the atoms farthest from the cores. A charge counts only where our own test finds its carriers bound to the defect, and not spread through the cell or along a core. A carrier that only a hybrid's own relaxation would trap is missed.", "search": "At the core the learned potential PET-OMat made 79 relaxations, from unlike sites and from random leaps. At each charge of the main search another learned potential relaxed 59 starts. DFT relaxed 18 structures: the lowest of those and some sites picked for their strain or bonding, and at other charges its own lowest and some with a bond opened. The perfect crystal was searched likewise, with 5 in DFT.", "known_errors": "This kind of calculation missed its small check against measurements. In Si, r²SCAN binds neutral O 44% and neutral B 90% more strongly than measured, and neutral Au 53% more weakly, though measurements average over sites. A weaker check of sites, mostly against images of nitride alloys, passed with 9 of 10: in eight cases in GaN, AlN and diamond (four from one experiment) r²SCAN puts the solute on the observed side of the core, as its size alone would, and in GaN it picks the dislocation that gathers more Al, but not the one that gathers more Mg. Binding energies in other hosts, and the charge levels, are unchecked. In 15 repeats, a cell with 1.8 times the atoms changed r²SCAN's binding by 0.025 eV (3%) on average, and by up to 0.08 eV (20%) for a charged dopant in GaAs. In 5, a longer line changed it by 0.016 eV (1%) on average. In 29 random cases, two searches from different seeds, one twice as wide and neither with exchanges of atoms, gave main values within 0.05 eV in 25. For a vacancy and an interstitial in SiC they differed by 0.6 and 0.7 eV (19 and 66%). In 6 cases the energy at some charge differed by over 0.1 eV, so the other charges and the levels are less sure. On 67 bindings in 14 semiconductors, r²SCAN in VASP differed by 0.024 eV (2%) on average, and at most by 0.18 eV (43%), for Cu in InP. That leaves out five in which VASP ended in another spin state, and those in which it gave no value. In 58 tests of r²SCAN, PBEsol and RPBE on small cells, these settings gave forces within 0.5% of those at 600 eV with the default cores.", "doubts": ["Some of these results are doubtful; see the notes after them."], "charge": {"at_the_core": -1, "in_the_perfect_crystal": -1}, "binding_energy_eV": {"r²SCAN": 0.62, "HSE06": 0.76, "dielectric-dependent r²SCAN hybrid": 0.62}, "agreement": "All find attraction. They span 0.14 eV, or 21% of their mean size.", "by_charge": {"+2": {"r²SCAN at the core": "leaves holes in a band", "r²SCAN in the perfect crystal": "leaves holes in a band"}, "0": {"r²SCAN at the core": "5 Ge at 2.35–2.78 Å, 2.0 μB, and metastable, as freeing carriers to a band gains 0.26 eV", "r²SCAN in the perfect crystal": "4 Ge at 2.41–2.42 Å, 4.0 μB"}, "−1": {"r²SCAN at the core": "4 Ge at 2.41–2.42 Å, 3.0 μB", "r²SCAN in the perfect crystal": "4 Ge at 2.41 Å, 5.0 μB", "binding_eV": {"r²SCAN": 0.62, "HSE06": 0.76}}, "−2": {"r²SCAN at the core": "4 Ge at 2.40–2.44 Å, 4.0 μB, but not stable while the clean core is neutral, so the core itself may hold these carriers", "r²SCAN in the perfect crystal": "4 Ge at 2.37–2.38 Å, 4.0 μB, and metastable, as freeing carriers to a band gains 0.13 eV"}}, "charge_levels": {"about": "Transitions between the charges that count, in eV above the perfect crystal's valence edge, so with no shallow, hydrogen-like ones. HSE06 has only the charges that r²SCAN makes stable in or near its gap, at the core or in the crystal. The core's are given only within the window in which the clean core stays neutral, as judged by the clean array's bands and by opening a bond to trap two carriers.", "r²SCAN": {"crystal's_gap": 0.34, "in_the_perfect_crystal": {"0/−1": 0.04}, "window": [0.09, 0.23], "at_the_core": "none found", "binding_eV_with_the_Fermi_level_at_the_window's_ends": [0.62, 0.62]}, "HSE06": {"crystal's_gap": 0.77, "in_the_perfect_crystal": {"0/−1": 0.05, "−1/−2": 0.5}, "window": [0.11, 0.61], "at_the_core": "none found", "binding_eV_with_the_Fermi_level_at_the_window's_ends": [0.76, 0.65]}}, "by_place": {"about": "r²SCAN's binding at each unlike place that it relaxed, with the charge 0 there and in the perfect crystal. It leaves out 4 where the defect didn't hold that charge or the other dislocation changed, which may be lower.", "columns": ["x from the core's middle (Å)", "y", "the clean site's volume (% over the crystal's)", "nearest atoms", "binding (eV)"], "rows": [[-0.3, 0.9, 1.7, "5 Ge at 2.35–2.78 Å, with 2 μB, for 4 in the crystal", 0.32], [-1.1, 4.1, -4.8, "4 Ge at 2.38–2.40 Å", 0.03]]}, "structures_in_r²SCAN": {"about": "Of the main states. Atoms are given in Å from the guest, with z along the line, and at the core y normal to {111}. The crystal's nearest neighbours are 2.46 Å apart. A Löwdin charge depends on its basis, and suits only a comparison of the two places.", "clean_core": {"period_ang": 8.03, "in_8.03_ang_of_line": {"rings_of_3_4_5_or_7_atoms": {"5": 3}, "atoms_without_their_four_usual_neighbours": {}}, "shortest_and_longest_bonds_ang": {"Ge–Ge": [2.41, 2.57]}, "least_and_greatest_bond_angle_deg": [90, 126]}, "at_the_core": {"ang_from_the_core's_middle": 2.1, "side": "level with its middle", "clean_site's_Voronoi_volume_percent_over_the_crystal's": 8.5, "clean_site's_neighbours": {"Ge": 4}, "electron's_potential_energy_at_the_clean_site_over_the_far_atoms'_eV": -0.02, "nearest_atoms": "4 Ge at 2.41–2.42 Å", "ang_off_its_site": 0.07, "host_atoms_that_moved_over_0.3_bonds": 0, "Lowdin_charge_e": 0.83, "moment_added_to_the_cell_muB": 3.0, "guest's_Hirshfeld_moment_muB": 2.86, "charge_correction_eV": 0.04, "atoms": ["Fe 0.00 0.00 0.00", "Ge -0.28 -2.30 -0.69", "Ge 1.26 0.96 1.83", "Ge 1.23 0.76 -1.94", "Ge -1.90 0.98 1.14", "Ge 0.94 -3.15 1.37", "Ge 0.21 0.06 3.87", "Ge -1.95 3.34 0.38", "Ge 3.54 0.05 1.74", "Ge 1.42 3.26 -1.91", "Ge 0.26 0.00 -4.12", "Ge -4.09 0.05 0.68", "Ge -0.17 -2.37 3.44", "Ge 3.53 0.02 -2.23", "Ge 0.33 4.19 0.13", "Ge -2.59 -3.20 -0.96", "Ge 1.47 3.38 2.12", "Ge 0.96 -3.29 -2.56", "Ge -1.96 1.09 3.66", "Ge 3.32 -2.42 1.53"]}, "in_the_perfect_crystal": {"nearest_atoms": "4 Ge at 2.41 Å", "ang_off_its_site": 0.01, "host_atoms_that_moved_over_0.3_bonds": 0, "Lowdin_charge_e": 1.01, "moment_added_to_the_cell_muB": 5.0, "guest's_Hirshfeld_moment_muB": 3.52, "charge_correction_eV": 0.04, "atoms": ["Fe 0.00 0.00 0.00", "Ge 1.14 -0.80 1.97", "Ge 1.14 -0.80 -1.96", "Ge -2.27 -0.80 0.00", "Ge 0.00 2.41 0.00", "Ge 0.02 -0.01 -4.00", "Ge 0.02 -0.01 4.00", "Ge -3.48 -0.01 -1.99", "Ge -1.14 3.28 -1.99", "Ge -2.33 -3.26 0.00", "Ge -3.48 -0.01 1.99", "Ge 1.17 -3.26 -2.02", "Ge 1.17 -3.26 2.02", "Ge -1.14 3.29 1.99", "Ge 3.47 -0.01 -2.02", "Ge 3.46 -0.01 2.02", "Ge 2.30 3.29 0.00"]}}, "notes_on_the_results": {"doubts": ["Our DFT code warned of gap_may_close in HSE06 and the dielectric-dependent r²SCAN hybrid."]}, "run_times": ["r²SCAN relaxation of the host alone in the dipole's cell, with a search for lower electronic states, in our DFT code (576 atoms): 397 s on 32 vCPUs (AMD EPYC).", "a search of a defect's sites and shapes, with the learned potential PET-OMat, 2 runs (576 atoms): 222 to 235 s each on 16 vCPUs (AMD EPYC).", "r²SCAN relaxation of the defect in the dipole's cell, with a search for lower electronic states, in our DFT code, 18 runs (576 atoms): 59 to 178 s each on one H100.", "relaxations with a learned potential, and not DFT, 8 runs (576 atoms): 6 to 12 s each on one shared H100.", "HSE06 single point of the defect in the dipole's cell, with a search for lower electronic states, in our DFT code, 4 runs (576 atoms): 208 to 265 s each on one H100.", "HSE06 single point of the host alone in the dipole's cell, with a search for lower electronic states, in our DFT code (576 atoms): 48 s on one H200.", "r²SCAN relaxation of carriers that the clean core traps, in the dipole's cell, with a search for lower electronic states, in our DFT code, 2 runs (576 atoms): 408 to 462 s each on 32 vCPUs (AMD EPYC).", "dielectric-dependent r²SCAN hybrid single point of the defect in the dipole's cell, with a search for lower electronic states, in our DFT code (576 atoms): 236 s on one H100.", "dielectric-dependent r²SCAN hybrid single point of the host alone in the dipole's cell, with a search for lower electronic states, in our DFT code (576 atoms): 66 s on one H200.", "r²SCAN relaxation of the host alone in the perfect supercell, with a search for lower electronic states, in our DFT code (576 atoms): 359 s on 32 vCPUs (AMD EPYC).", "r²SCAN relaxation of the defect in the perfect supercell, with a search for lower electronic states, in our DFT code, 5 runs (576 atoms): 58 to 198 s each on one H100.", "HSE06 single point of the defect in the perfect supercell, with a search for lower electronic states, in our DFT code, 3 runs (576 atoms): 164 to 348 s each on one H100.", "HSE06 single point of the host alone in the perfect supercell, with a search for lower electronic states, in our DFT code (576 atoms): 46 s on one H200.", "dielectric-dependent r²SCAN hybrid single point of the defect in the perfect supercell, with a search for lower electronic states, in our DFT code (576 atoms): 175 s on one H100.", "dielectric-dependent r²SCAN hybrid single point of the host alone in the perfect supercell, with a search for lower electronic states, in our DFT code (576 atoms): 62 s on one H200."]}